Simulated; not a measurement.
{"formula": "RbF", "space_group": "Fm-3m", "property": "the gap in a hybrid whose exact exchange follows the crystal's screening at every distance", "method": {"name": "a range-separated dielectric-dependent hybrid, starting from the crystal as relaxed in r²SCAN", "program": "dft", "run_in": "DD-RSH-CAM with spin–orbit coupling", "in_general": "DD-RSH-CAM (Chen et al., 2018, Phys. Rev. Materials 2, 073803) has full exact exchange at short range, and at long range a share 1/ε∞, by r²SCAN. Elements beyond Ni bring spin–orbit coupling, except beside some lanthanides. Zero-point motion is omitted. On 37 semiconductors without O or Cu, at measured cells, its mean error was 0.16 eV, and plain HSE06's 0.22. Many oxides' gaps are 0.5 to 1 eV too wide. The DFT code gives the permittivity, the screening and the levels. Our own scripts fit the range, and find the band edges, taking levels between the k-mesh's points from a like hybrid of shorter range.", "caveats": ["DD-RSH-CAM tends to overestimate gaps over 10 eV. In our tests four that it put at 13.7 to 23.7 eV were 0.6 to 2.1 eV too wide, with zero-point motion allowed for."]}, "notes": ["The DFT code calculated the crystal as relaxed in r²SCAN, with no atom moved, and made its orbitals self-consistent in the dielectric-dependent hybrid DD-RSH-CAM. Here its share of exact exchange falls from 100% at short range to 49.1% at long range, and the rest is PBE's. The share is half way down when two electrons are 0.34 Å apart.", "The share at long range is the inverse of the electronic permittivity, which by perturbation theory in r²SCAN is 2.04.", "DD-RSH-CAM tends to overestimate gaps over 10 eV. In our tests four that it put at 13.7 to 23.7 eV were 0.6 to 2.1 eV too wide, with zero-point motion allowed for."], "values": {"band_gap_by_DD-RSH-CAM_in_eV": 11.77, "excess_of_the_least_direct_gap_over_the_band_gap_by_DD-RSH-CAM_in_eV": 0.18, "electronic_permittivity_by_r²SCAN": 2.04, "inverse_range_of_the_screening_in_Å⁻¹": 1.39}, "structure": {"cell": {"a": 5.636}, "sites": [["Rb", "4a", 0, 0, 0], ["F", "4b", 0.5, 0.5, 0.5]], "relaxed_in": "r²SCAN", "starting_structure": "a measured one from the Crystallography Open Database"}, "notes_on_the_results": {"notes": ["The inverse range, μ = 1.39 Å⁻¹, is fitted to the screening, as calculated at 168 wavevectors in the random-phase approximation on r²SCAN's bands.", "Band gap in DD-RSH-CAM, with spin–orbit coupling: 11.77 eV, indirect, from X to Γ. The least direct gap is 11.95 eV, at Γ. Without the coupling the band gap is 11.78 eV."]}, "run_times": {"this_calculation": ["r²SCAN DFPT permittivity and Born charges with their ground state (2 atoms, 6×6×6 k-mesh): 4 s on 4 vCPUs (Intel Xeon 6975P-C).", "RPA@r²SCAN dielectric matrix at one q-point with its ground state (2 atoms, 2×2×2 k-mesh, 402 empty bands, 150 eV screening cutoff): 2 s on 4 vCPUs (Intel Xeon).", "DD-RSH-CAM single point (2 atoms, 5×5×5 k-mesh): 6 s on 16 vCPUs (Intel Xeon).", "DD-RSH-CAM's screened stand-in single point with band energies (2 atoms, 5×5×5 k-mesh, bands at 3 k-points): 7 s on 16 vCPUs (AMD EPYC).", "r²SCAN+SOC single point with band energies (2 atoms, 5×5×5 k-mesh, with a search for the band edges over many further k-points): 3 s on 4 vCPUs (AMD EPYC 9R45).", "DD-RSH-CAM+SOC single point (2 atoms, 5×5×5 k-mesh): 7 s on 16 vCPUs (Intel Xeon).", "DD-RSH-CAM's screened stand-in+SOC single point with band energies (2 atoms, 5×5×5 k-mesh, bands at 1 k-point): 9 s on 16 vCPUs (Intel Xeon).", "Together these used 8.3 vCPU-minutes."]}}